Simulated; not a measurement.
{"material": "amorphous SiO₂/largely crystalline HfO₂ with an oxide layer of 50% Dy and 50% Nb", "family": "dipole layers between amorphous silica and largely crystalline hafnia", "design": {"dopant": "Dy", "codopant": "Nb", "share": 50}, "added_cations_1e14_per_cm2": {"Dy": 3.63, "Nb": 3.63}, "method": "Learned potentials made this structure. NEP89 quenched the two films, and PET-MAD relaxed them, and then, with every mass set to 25 u, melted the middle of the stack at 5000 K, held it at 3200 K for 4.5 ps, cooled it to 1400 K in 9 ps and then to 100 K, and relaxed it. r²SCAN in our DFT code at 500 eV (PAW, Γ point, dipole correction) then relaxed it for up to 12 steps, towards 0.12 eV/Å. Atoms tagged 0 stayed where the potentials put them, and those tagged 2 moved as one body. The undoped stacks' and crystalline oxides' values were calculated beforehand in our DFT code, with the same PAW files. A threshold shift is the vacuum step of a blank, which is the same stack with a layer of HfO₂, less this stack's. The learned potential is poor for open 4f shells, so it melted Y in place of Dy, and only the DFT relaxation tells the two apart. There Dy is trivalent, with its 4f electrons held in the core, so their levels are left out of the gap.", "check_against_measurements": "This method missed its check: for six elements, differences between mean shifts were 0.32 V off, where 0.25 was allowed and predicting no change gives 0.44. That supports a large change's direction, and not its size. The other quantities are unchecked. Measured with Dy alone, in other stacks: about −0.25 V from a 1 nm cap, of which an unknown share reached the interface (Van Elshocht et al., Journal of Vacuum Science and Technology B 27, 209, 2009). No measured shift was compared for Nb.", "limits": "There is no silicon channel, gate metal or fixed charge, and the layer was put at the interface by hand. The potentials have no explicit long-range electrostatics. PET-MAD's energies favour large dipoles more than r²SCAN's do, so it probably exaggerates differences between layers. The slab's free faces can set its gap. The melt's height is fixed by an assumed volume for each oxide, which the added thickness mostly repeats.", "note": "This is one small glass. Its step scatters from glass to glass by 0.6 to 1.2 V, depending on the layer, so only the mean of many is a prediction. A state's shares are as our DFT code divides it among the atoms, and another division would give other shares.", "caution": "Some of these results are doubtful; see the notes after them.", "zero_of_the_shifts": "The blank only adds HfO₂ to HfO₂, which should shift nothing, yet its vacuum step lies 0.26 ± 0.05 V from that of the stack with no layer, for an unknown cause. So the zero of these shifts is unsure by about that much, and those from the blank were mostly more negative than the measured ones.", "threshold_shift_of_all_cells_V": {"mean": -0.308, "standard_error": 0.074, "cells": 126, "mean_from_the_stack_with_no_layer": -0.041}, "r2SCAN": {"vacuum_step_hafnia_less_silica_eV": -0.809, "slab_gap_eV": 3.421, "highest_filled_state_shares": {"Si": 0.0, "O": 0.95, "Hf": 0.05, "Dy": 0.0, "Nb": 0.0}, "lowest_empty_state_shares": {"Si": 0.0, "O": 0.33, "Hf": 0.04, "Dy": 0.01, "Nb": 0.63}, "threshold_shift_V": -0.717, "largest_force_left_eV_per_angstrom": 0.117, "dopants": {"Dy": {"effective_coordination_number": 5.3, "oxygen_bond_angstrom": 2.266, "share_of_its_oxygens_on_Si": 0.53, "share_of_its_oxygens_on_Hf": 0.47}, "Nb": {"effective_coordination_number": 4.77, "oxygen_bond_angstrom": 1.917, "share_of_its_oxygens_on_Si": 0.19, "share_of_its_oxygens_on_Hf": 0.56}}, "Si_O_Si_bridges": 40, "oxygens_on_one_Si": 16, "O_O_bonds": 0}, "structure_from_the_learned_potentials": {"cell_angstrom": [10.5, 10.5, 30.0], "elements": "Si Si O O Si O Si O Si Si O O O O O O Si O O Si O O Si O O O O O Si O O O O Si O O Si Si O O Si O Si Si O O Si Si O O O O O O Si O O O O O O O Si O O Si O Si Si O O Si O O O Hf Hf O Hf Hf O Hf Hf O O O O O O Hf O O O O O O O O O Hf Hf O O O Hf Hf O O O Hf O O O O Hf O Hf O O Hf Hf O Hf Hf Hf Hf O O O O O Hf O Hf O O O O O Hf O O O Hf O O O Dy O Nb Dy O Nb O Dy O O Nb O Dy O O O Nb O O O O", "tags": "101011110001111000100001101100000001100111100011101010011100011000010001112212221112122122111221222121121112122221211122121121211122221121211122111111111111111111111111", "positions_angstrom": [[1.295, 4.881, 13.378], [3.743, 7.962, 6.382], [7.318, 8.647, 12.175], [6.683, 7.696, 8.277], [8.738, 5.606, 13.75], [1.17, 7.7, 9.803], [5.889, 1.205, 10.559], [2.742, 5.665, 9.462], [7.82, 4.75, 7.435], [2.595, 2.684, 7.712], [5.491, 1.182, 6.549], [0.834, 9.566, 12.776], [4.406, 4.67, 13.091], [4.247, 1.135, 10.651], [3.46, 8.931, 10.731], [7.615, 5.301, 8.954], [2.109, 6.927, 8.692], [10.08, 1.79, 8.548], [6.165, 6.73, 10.713], [6.416, 6.373, 9.162], [4.412, 10.348, 8.511], [3.906, 3.559, 8.031], [4.159, 0.345, 6.974], [5.976, 10.04, 10.602], [2.032, 6.266, 13.754], [9.396, 4.462, 7.272], [3.281, 2.435, 12.608], [6.671, 1.78, 11.84], [6.806, 7.455, 6.666], [1.114, 6.364, 7.56], [6.284, 1.548, 9.045], [2.072, 2.208, 9.148], [2.573, 7.153, 5.53], [4.028, 4.717, 9.152], [5.128, 5.672, 8.499], [0.476, 1.149, 11.044], [0.066, 8.879, 9.409], [6.64, 1.864, 7.48], [7.368, 5.939, 6.41], [1.948, 4.542, 11.901], [10.304, 10.392, 11.872], [8.793, 6.538, 15.067], [0.999, 9.352, 17.82], [9.496, 8.738, 6.738], [3.752, 9.564, 6.082], [1.523, 3.654, 7.038], [2.749, 2.33, 14.162], [0.812, 1.228, 9.465], [4.288, 3.999, 10.585], [0.493, 5.216, 5.342], [8.062, 6.25, 12.433], [6.892, 3.44, 7.203], [3.238, 8.518, 13.959], [9.544, 8.254, 8.299], [1.056, 6.641, 5.968], [9.772, 9.31, 10.728], [10.225, 5.11, 13.282], [1.003, 10.155, 8.983], [3.296, 7.754, 7.947], [2.926, 1.389, 6.821], [8.011, 1.134, 7.082], [9.006, 0.455, 12.641], [3.466, 3.95, 11.985], [10.473, 7.84, 5.785], [5.292, 7.533, 6.05], [9.605, 1.288, 7.054], [10.063, 10.273, 6.672], [4.358, 10.062, 10.111], [0.107, 3.94, 6.334], [7.954, 8.522, 6.195], [10.096, 2.412, 5.946], [6.714, 7.121, 12.206], [3.275, 2.2, 20.453], [6.054, 9.309, 21.047], [1.908, 4.073, 22.841], [8.628, 0.572, 24.222], [2.518, 9.609, 15.379], [4.626, 7.578, 22.647], [3.381, 0.574, 24.232], [6.042, 2.324, 23.122], [3.773, 5.194, 16.635], [10.068, 0.453, 20.509], [8.139, 3.255, 15.808], [9.879, 4.076, 22.636], [0.396, 2.249, 21.047], [9.878, 0.575, 22.64], [4.677, 2.328, 24.598], [0.75, 9.311, 21.01], [4.627, 0.578, 22.644], [0.795, 5.824, 23.122], [2.67, 2.774, 17.078], [5.656, 7.042, 13.382], [7.819, 3.276, 17.68], [9.876, 7.576, 22.637], [1.907, 7.576, 22.842], [5.854, 0.597, 19.12], [9.925, 2.327, 24.596], [7.485, 9.325, 24.646], [7.485, 5.82, 24.651], [4.126, 8.903, 17.992], [6.042, 9.324, 23.124], [3.717, 7.179, 19.056], [2.443, 10.06, 17.514], [2.235, 2.325, 24.658], [10.109, 7.834, 20.198], [7.379, 9.586, 19.284], [0.914, 5.252, 16.898], [2.236, 9.325, 24.657], [8.828, 8.033, 18.533], [3.38, 7.574, 24.234], [7.157, 0.574, 22.831], [4.627, 4.082, 22.646], [1.907, 0.574, 22.844], [8.754, 9.265, 20.739], [0.794, 2.324, 23.126], [5.808, 2.432, 21.017], [4.957, 7.64, 20.531], [5.474, 5.766, 20.931], [9.926, 9.321, 24.597], [8.631, 7.571, 24.223], [7.027, 2.497, 19.293], [7.484, 2.322, 24.645], [4.496, 0.688, 20.578], [2.437, 6.157, 17.933], [0.794, 9.324, 23.125], [10.055, 4.004, 20.478], [7.157, 4.074, 22.832], [10.073, 2.776, 15.883], [5.928, 8.233, 18.739], [0.138, 3.288, 18.668], [7.154, 7.572, 22.838], [3.38, 4.074, 24.233], [9.926, 5.822, 24.593], [8.63, 4.072, 24.221], [2.732, 4.844, 19.425], [4.116, 2.635, 14.964], [4.677, 5.825, 24.608], [3.687, 9.481, 19.919], [2.234, 5.825, 24.653], [4.195, 3.964, 20.455], [0.085, 10.363, 18.636], [8.194, 3.769, 20.293], [4.679, 9.327, 24.603], [6.04, 5.822, 23.13], [8.339, 0.993, 19.619], [5.578, 1.649, 16.846], [3.124, 7.703, 16.58], [5.881, 2.993, 13.618], [1.069, 7.866, 18.57], [6.246, 0.245, 15.855], [8.87, 8.319, 16.284], [5.186, 3.585, 18.672], [4.589, 3.435, 16.81], [0.15, 5.927, 20.749], [2.172, 8.046, 12.174], [7.4, 9.918, 17.139], [5.638, 0.328, 13.863], [0.9, 3.413, 17.029], [4.615, 9.731, 16.099], [4.051, 6.478, 14.669], [7.369, 1.699, 14.929], [1.701, 3.608, 14.364], [7.895, 4.236, 14.021], [7.26, 10.265, 13.02], [6.017, 4.046, 15.737], [0.529, 9.102, 16.238], [2.186, 0.908, 14.622], [7.706, 9.546, 14.69]]}, "structure_after_r2SCAN": {"cell_angstrom": [10.5, 10.5, 30.0], "elements": "Si Si O O Si O Si O Si Si O O O O O O Si O O Si O O Si O O O O O Si O O O O Si O O Si Si O O Si O Si Si O O Si Si O O O O O O Si O O O O O O O Si O O Si O Si Si O O Si O O O Hf Hf O Hf Hf O Hf Hf O O O O O O Hf O O O O O O O O O Hf Hf O O O Hf Hf O O O Hf O O O O Hf O Hf O O Hf Hf O Hf Hf Hf Hf O O O O O Hf O Hf O O O O O Hf O O O Hf O O O Dy O Nb Dy O Nb O Dy O O Nb O Dy O O O Nb O O O O", "tags": "101011110001111000100001101100000001100111100011101010011100011000010001112212221112122122111221222121121112122221211122121121211122221121211122111111111111111111111111", "positions_angstrom": [[1.426, 4.873, 13.395], [3.743, 7.962, 6.382], [7.421, 8.671, 12.128], [6.683, 7.696, 8.277], [8.86, 5.626, 13.706], [1.186, 7.712, 9.796], [5.906, 1.213, 10.565], [2.738, 5.658, 9.456], [7.82, 4.75, 7.435], [2.595, 2.684, 7.712], [5.491, 1.182, 6.549], [0.879, 9.55, 12.765], [4.533, 4.702, 13.07], [4.262, 1.127, 10.653], [3.497, 8.919, 10.729], [7.615, 5.301, 8.954], [2.109, 6.927, 8.692], [10.08, 1.79, 8.548], [6.227, 6.727, 10.727], [6.416, 6.373, 9.162], [4.412, 10.348, 8.511], [3.906, 3.559, 8.031], [4.159, 0.345, 6.974], [6.0, 10.047, 10.602], [2.17, 6.257, 13.758], [9.396, 4.462, 7.272], [3.444, 2.447, 12.631], [6.714, 1.801, 11.813], [6.806, 7.455, 6.666], [1.114, 6.364, 7.56], [6.284, 1.548, 9.045], [2.072, 2.208, 9.148], [2.573, 7.153, 5.53], [4.028, 4.717, 9.152], [5.128, 5.672, 8.499], [0.525, 1.146, 11.038], [0.079, 8.88, 9.405], [6.64, 1.864, 7.48], [7.368, 5.939, 6.41], [2.06, 4.522, 11.918], [10.357, 10.394, 11.868], [8.904, 6.551, 15.028], [1.132, 9.367, 17.804], [9.496, 8.738, 6.738], [3.752, 9.564, 6.082], [1.523, 3.654, 7.038], [2.911, 2.34, 14.18], [0.82, 1.223, 9.455], [4.351, 4.005, 10.566], [0.493, 5.216, 5.342], [8.242, 6.293, 12.369], [6.892, 3.44, 7.203], [3.353, 8.514, 13.933], [9.544, 8.254, 8.299], [1.056, 6.641, 5.968], [9.797, 9.33, 10.722], [10.358, 5.102, 13.306], [1.008, 10.156, 8.96], [3.296, 7.754, 7.947], [2.926, 1.389, 6.821], [8.011, 1.134, 7.082], [9.074, 0.497, 12.633], [3.584, 3.955, 11.994], [10.473, 7.84, 5.785], [5.292, 7.533, 6.05], [9.605, 1.288, 7.054], [10.063, 10.273, 6.672], [4.386, 10.06, 10.112], [0.107, 3.94, 6.334], [7.954, 8.522, 6.195], [10.096, 2.412, 5.946], [6.861, 7.133, 12.189], [3.441, 2.238, 20.456], [6.197, 9.341, 21.032], [2.038, 4.095, 22.828], [8.758, 0.594, 24.21], [2.686, 9.611, 15.384], [4.756, 7.599, 22.635], [3.511, 0.596, 24.22], [6.172, 2.345, 23.109], [3.954, 5.256, 16.621], [10.201, 0.473, 20.495], [8.277, 3.344, 15.792], [10.009, 4.098, 22.624], [0.521, 2.268, 21.026], [10.008, 0.597, 22.628], [4.807, 2.349, 24.586], [0.883, 9.332, 20.988], [4.757, 0.6, 22.632], [0.925, 5.846, 23.11], [2.828, 2.832, 17.07], [5.868, 7.034, 13.42], [7.974, 3.33, 17.66], [10.006, 7.597, 22.625], [2.037, 7.598, 22.83], [5.983, 0.605, 19.086], [10.055, 2.348, 24.584], [7.615, 9.347, 24.634], [7.614, 5.842, 24.639], [4.28, 8.96, 17.996], [6.172, 9.346, 23.112], [3.86, 7.235, 19.048], [2.574, 10.08, 17.511], [2.364, 2.346, 24.645], [10.244, 7.857, 20.174], [7.523, 9.61, 19.264], [1.098, 5.298, 16.856], [2.366, 9.346, 24.644], [8.964, 8.05, 18.502], [3.51, 7.596, 24.222], [7.287, 0.596, 22.818], [4.757, 4.103, 22.634], [2.037, 0.596, 22.832], [8.891, 9.282, 20.722], [0.924, 2.346, 23.113], [5.971, 2.445, 20.995], [5.104, 7.666, 20.514], [5.613, 5.794, 20.923], [10.056, 9.342, 24.584], [8.761, 7.592, 24.211], [7.182, 2.522, 19.258], [7.614, 2.343, 24.633], [4.65, 0.717, 20.572], [2.607, 6.198, 17.922], [0.923, 9.345, 23.113], [10.183, 4.03, 20.469], [7.287, 4.096, 22.819], [10.208, 2.853, 15.859], [6.074, 8.253, 18.724], [0.28, 3.354, 18.645], [7.284, 7.594, 22.826], [3.51, 4.096, 24.221], [10.056, 5.843, 24.581], [8.76, 4.093, 24.209], [2.907, 4.882, 19.399], [4.276, 2.671, 14.971], [4.807, 5.847, 24.596], [3.838, 9.512, 19.916], [2.364, 5.846, 24.641], [4.359, 3.989, 20.445], [0.205, 10.368, 18.615], [8.329, 3.794, 20.269], [4.809, 9.348, 24.59], [6.17, 5.844, 23.117], [8.484, 1.006, 19.572], [5.754, 1.707, 16.852], [3.307, 7.75, 16.562], [6.028, 3.034, 13.62], [1.219, 7.887, 18.547], [6.398, 0.31, 15.848], [9.006, 8.342, 16.262], [5.355, 3.62, 18.665], [4.728, 3.484, 16.816], [0.279, 5.953, 20.725], [2.23, 8.035, 12.192], [7.554, 9.943, 17.108], [5.764, 0.418, 13.876], [1.044, 3.465, 17.006], [4.749, 9.81, 16.09], [4.204, 6.49, 14.647], [7.533, 1.753, 14.947], [1.855, 3.61, 14.384], [7.994, 4.267, 13.952], [7.338, 10.288, 12.99], [6.159, 4.098, 15.729], [0.671, 9.105, 16.222], [2.345, 0.918, 14.63], [7.799, 9.562, 14.653]]}, "notes_on_the_results": {"known_limit": "Where our DFT code holds a lanthanide's 4f shell in the core, it uses pslibrary's PAW files with an added f projector. That projector was set by agreement with VASP, so a repeat in VASP isn't wholly independent. "}, "run_times": ["melt and quench of 2 cells with the learned potential PET-MAD, 64 runs (168 atoms): 1,987 to 5,715 s each on 4 vCPUs (AMD EPYC, Intel Xeon).", "r²SCAN relaxation in our DFT code, 127 runs (168 atoms): 121 to 622 s each on 16 vCPUs (AMD EPYC, Intel Xeon).", "HSE06 single point in our DFT code, 4 runs (168 atoms): 424 to 1,151 s each on 16 vCPUs (AMD EPYC, Intel Xeon)."]}